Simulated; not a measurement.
{"formula": "Ni3MnCr2(PO4)6", "space_group": "R3", "property": "orbital make-up of the electronic states", "method": {"name": "r²SCAN+U (U = 2.4 eV on Ni, 1.7 eV on Mn and 1 eV on Cr), with Löwdin's projections of the states", "program": "our DFT code", "known_error": "In our tests on eleven compounds of Cr to Ni, VASP's U, which acts on other orbitals than our DFT code's, gave the d states 1 to 9 points more of the valence edge, in one made the lowest empty state another band's, and moved the d states' centre up by up to 0.4 eV and the anion's p down by up to 0.6 in the five where those were compared, while another choice of orbitals often changes a share by 10 to 60% of itself."}, "notes": ["Our DFT code projects the states on free atoms' orbitals, made orthogonal by Löwdin's method, and our own script averages over energy, so counts and shares are approximate.", "A shell's centre is the mean energy of the middle 80% of its filled states, over all its element's atoms, and its marks are the means around their 10% and 90% points. Its count includes its share of the bonds, so a formally empty shell has one too.", "What a shell has below the lowest energy that is counted, as in the 2s bands of N, O and F, is left out, so its count can be short.", "Energies are from the valence-band top, and states are counted down to −12 eV. A shell may have gaps between its marks, so its centre is a mean and needn't be a level. Weight in a distant band can pull a mark far out, and the centre too.", "The U lowers the filled states of the shell that it acts on and raises the empty ones, so these figures depend on its size.", "The shares of the highest filled and the lowest empty state are means over any states that are degenerate with them. Those within 0.3 eV can differ, since a flatter band nearby can outweigh that state.", "The rest of the states lies in shells that aren't named, such as most elements' outer s, or in no orbital, as between the atoms. Most metals' empty p shells aren't projected on, so their neighbours' counts and shares take in part of that weight.", "The remaining notes are on the crystal's structure and ground state.", "In our tests on oxides, the gap in r²SCAN with a U missed measured ones by 0.5 eV on average, and was about as often too wide as too narrow.", "r²SCAN+U can choose the wrong magnetic order, or give one to a crystal that really has none."], "caution": "The crystal's structure or ground state is in some doubt; see the notes after the results.", "values": {"filled_shells": {"Ni 3d": {"electrons_per_atom": 8.1, "centre_eV": -2.75, "lower_mark_eV": -5.7, "upper_mark_eV": -0.8}, "Mn 3d": {"electrons_per_atom": 4.8, "centre_eV": -4.8, "lower_mark_eV": -7.5, "upper_mark_eV": -1.7}, "Cr 3d": {"electrons_per_atom": 4.0, "centre_eV": -2.87, "lower_mark_eV": -6.4, "upper_mark_eV": -0.9}, "P 3p": {"electrons_per_atom": 1.0, "centre_eV": -5.63, "lower_mark_eV": -7.4, "upper_mark_eV": -2.4}, "O 2p": {"electrons_per_atom": 5.0, "centre_eV": -3.51, "lower_mark_eV": -7.3, "upper_mark_eV": -0.8}}, "shares_within_0.3_eV_of_the_valence_band_top_percent": {"O 2p": 71, "Ni 3d": 22, "Cr 3d": 5, "P 3p": 1, "the rest": 2}, "shares_within_0.3_eV_of_the_conduction_band_bottom_percent": {"O 2p": 76, "Ni 3d": 18, "Cr 3d": 3, "P 3p": 1, "the rest": 2}, "shares_of_the_highest_filled_state_percent": {"O 2p": 73, "Ni 3d": 20, "Cr 3d": 4, "the rest": 2}, "shares_of_the_lowest_empty_state_percent": {"O 2p": 76, "Ni 3d": 18, "Cr 3d": 2, "P 3p": 1, "the rest": 3}, "other_spins_edge_below_the_valence_band_top_eV": 0.32, "other_spins_edge_above_the_conduction_band_bottom_eV": 1.41, "top_and_bottom_have_opposite_spins": false}, "structure": {"cell": {"a": 8.467, "c": 19.877}, "sites": [["Ni", "3a", 0, 0, 0], ["Ni", "3a", 0, 0, 0.2193], ["Ni", "3a", 0, 0, 0.5037], ["Mn", "3a", 0, 0, 0.7179], ["Cr", "3a", 0, 0, 0.3622], ["Cr", "3a", 0, 0, 0.8598], ["P", "9b", 0.0008, 0.7024, 0.1084], ["P", "9b", 0.042, 0.3714, 0.2773], ["O", "9b", 0.0144, 0.1975, 0.6737], ["O", "9b", 0.0065, 0.8318, 0.4325], ["O", "9b", 0.0007, 0.797, 0.1723], ["O", "9b", 0.0126, 0.8411, 0.7855], ["O", "9b", 0.1326, 0.6709, 0.7123], ["O", "9b", 0.1658, 0.4482, 0.2169], ["O", "9b", 0.1579, 0.4919, 0.9602], ["O", "9b", 0.1708, 0.4747, 0.5941]], "relaxed_in": "r²SCAN+U (U = 2.4 eV on Ni, 1.7 eV on Mn and 1 eV on Cr)", "starting_structure": "a calculated one from the Alexandria database"}, "ground_state": {"method": "r²SCAN+U", "program": "our DFT code", "energy_above_hull_meV_per_atom": 119, "magnetic_order": "ferrimagnetic", "kind_of_order_is_decided_in_this_method": false}, "notes_on_the_results": {"notes": ["The remaining notes are on the crystal's structure and ground state.", "The magnetic order is undecided, since the lowest states are too close to rank with confidence.", "The electrons with a U may settle in several states, and this is the lowest that a search found in this cell."]}, "run_times": {"this_property": ["Our DFT code, r²SCAN+U single point with density of states (36 atoms, 5×5×5 k-mesh, 8×8×8 k-mesh for the density of states, spin-polarised): 5.8 min on 16 vCPUs (AMD EPYC)."]}}